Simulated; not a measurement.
{"formula": "Li3RhH6", "space_group": "Pnma", "property": "surface energy and band edges", "of": {"face": "(1 0 1)", "termination": "H (out of LiH), with Li at 0.39 Å, Li (out of LiH) at 1.08 Å and 2 H at 1.29 Å beneath it as cut"}, "method": {"name": "r²SCAN on a slab, with HSE06 for the band edges that are marked so", "program": "dft", "known_error": "In our tests on ten faces, ionisation energies were on average 0.4 eV off in HSE06 and 0.8 in r²SCAN, and up to 1.1 and 1.7 too low (MgO), and seven faces' affinities 0.3 and 0.4 eV off on average, and up to 0.9 and 1.2; the surface energy is untested."}, "notes": ["The cut isn't flat, but goes round some atoms.", "The cut breaks 24.8 Li–H (1.84 to 2.19 Å) bonds per nm², for the two new faces together.", "The slab is bare and stoichiometric. A learned potential (PET-OMat) chose its cut and starting positions, from which r²SCAN relaxed it, with its middle held. A reconstruction may have been missed.", "The remaining notes are on the crystal's structure and ground state.", "The gap in r²SCAN is typically 20 to 30% too narrow, by our tests."], "caution": "Some of these results are doubtful; see the notes after them.", "structure": {"cell": {"a": 8.43, "b": 4.729, "c": 8.467}, "sites": [["Li", "4c", 0.0427, 0.25, 0.1299], ["Li", "4c", 0.2236, 0.25, 0.7479], ["Li", "4c", 0.3995, 0.25, 0.0229], ["Rh", "4c", 0.2258, 0.25, 0.3967], ["H", "4c", 0.1171, 0.25, 0.5578], ["H", "4c", 0.3286, 0.25, 0.2345], ["H", "8d", 0.106, 0.0079, 0.3244], ["H", "8d", 0.1546, 0.5037, 0.9665]], "relaxed_in": "r²SCAN", "starting_structure": "a calculated one from the Materials Project", "slab": {"atoms": 120, "thickness_A": 17.9, "surface_cell": {"a": 4.73, "b": 11.95, "gamma": 90.0}}}, "values": {"surface_energy_J_per_m2": 0.4, "ionisation_energy_eV": 5.53, "electron_affinity_eV": 2.65, "ionisation_energy_hse06_eV": 5.92, "electron_affinity_hse06_eV": 2.41, "gap_at_face_eV": 2.88, "tensile_surface_stress_averaged_over_directions_N_per_m": 0.1, "outer_atoms_move_out_from_slab_middle_A": {"H": 0.06}}, "ground_state": {"method": "r²SCAN", "program": "dft", "energy_above_hull_meV_per_atom": 0, "magnetic_order": "none"}, "notes_on_the_results": {"notes": ["Relaxed in a learned potential, the crystal itself gains a little by distorting, which may have lowered this surface energy by up to 0.02 J/m²."]}, "run_times": {"this_property": ["The learned potential PET-OMat, first guess at the structure, which DFT may not use (40 atoms): 13 s on 4 vCPUs (AMD EPYC).", "The learned potential PET-OMat, screening and relaxations of candidate slabs, 4 runs: from 3.0 min (at most 128 atoms, 1 face) to 13 min (at most 128 atoms, 9 faces) on 16 vCPUs, summing to 32 min.", "r²SCAN relaxation in a fixed cell, 8 runs (8 k-points, cell with vacuum): from 18 s (80 atoms, 5 steps) to 32 s (120 atoms, 5 steps) on 16 vCPUs, summing to 3.2 min.", "r²SCAN single point, 11 runs (cell with vacuum): from 8 s (80 atoms, 6 k-points) to 20 s (120 atoms, 10 k-points) on 16 vCPUs, summing to 2.6 min.", "r²SCAN single point, 4 runs: from 8 s (40 atoms, 45 k-points) to 31 s (80 atoms, 6 k-points, cell with vacuum) on 4 vCPUs (AMD EPYC), summing to 63 s.", "r²SCAN single point with band energies, 4 runs (120 atoms, cell with vacuum): from 30 s (15 k-points, bands at 22 k-points) to 51 s (10 k-points, bands at 18 k-points) on 16 vCPUs (AMD EPYC), summing to 2.7 min.", "r²SCAN single point with band energies (40 atoms, 45 k-points, bands at 1 k-point): 10 s on 4 vCPUs (AMD EPYC).", "HSE06 single point with band energies (40 atoms, 45 k-points, bands at 1 k-point): 27 s on 16 vCPUs (AMD EPYC).", "HSE06 single point, 4 runs (80 atoms, 6 k-points, cell with vacuum): 44 to 52 s each on 16 vCPUs (AMD EPYC), summing to 3.2 min.", "Together these used 12 vCPU-hours.", "These runs were for 4 cuts of its faces together."]}}